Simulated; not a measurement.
{"series": "The hops that limit the travel of guests between the sites in zinc-blende CdTe, at the charge +2", "what_changes": "the guest", "about": "These values are gathered from the members' own records, and the series may have further members that aren't given here. A pair of members is compared in the methods that have both. The methods disagree on it if two put it in opposite orders, each by more than any stated margin, and it's otherwise too close to tell if one is within that margin. Signs are counted likewise. A percentage is null where the mean size is within the margin. Agreement between methods doesn't show that they're right.", "quantities": [{"quantity": "the migration volume, in Å³", "methods_and_checks": ["Plane-wave PAW DFT, from supercells' stresses, with each method on its own lattice. This kind missed its check against measurements. The main methods missed five measured migration volumes, all small, by 93% of their mean size on average. Only one was in a host with a gap, germanium, where r²SCAN has the right sign but over twice the size. No saddle's anisotropy was checked. A migration volume can depend on the supercell's size, mostly in oxides and Ge. In r²SCAN a larger supercell changed 13 of 77 migration volumes by over 10% and 0.5 Å³, with a median of 19% among those. Ten of them were among the 32 in oxides, and two among the five in Ge."], "members": [{"member": "an interstitial Be", "note": "The atom that moves most is Cd. In its lowest form the added Be has taken a site of Cd, and the atom between the sites is the Cd that it ousted.", "r²SCAN": 21.0, "HSE06": 22.0, "DD-r²SCAN": 20.9}, {"member": "an interstitial Ca", "r²SCAN": 14.5, "HSE06": 16.2, "PBEsol": 12.4}, {"member": "an interstitial Ge", "r²SCAN": 2.6, "HSE06": 2.8, "PBEsol": 2.2}, {"member": "an interstitial Mg", "r²SCAN": -0.8, "HSE06": -1.1, "PBEsol": 1.0}, {"member": "an interstitial Si", "r²SCAN": 17.7, "HSE06": 18.5, "PBEsol": 18.2}, {"member": "an interstitial Sn", "note": "The atom that moves most is Cd.", "r²SCAN": 7.2, "HSE06": 8.8, "PBEsol": 3.7}, {"member": "an interstitial Ti", "r²SCAN": 2.4, "HSE06": 1.7, "PBEsol": 3.4}, {"member": "an interstitial Zn", "r²SCAN": 9.7, "HSE06": 10.8, "PBEsol": 10.6}], "agreement": {"margin": 0.7, "all methods": {"on_each_member's_sign": {"agree": 7, "disagree": 1}, "on_each_pair's_order": {"agree": 26, "disagree": 1, "too_close_to_tell": 1}}, "HSE06 against r²SCAN": {"on_each_member's_sign": {"agree": 8, "disagree": 0}, "on_each_pair's_order": {"agree": 27, "disagree": 0, "too_close_to_tell": 1}, "mean_difference": 0.675, "mean_absolute_difference_as_percent_of_the_mean_size": 9.7, "mean_absolute_difference_in_changes_between_members_as_percent_of_their_mean_size": 10.9}, "PBEsol against r²SCAN": {"on_each_member's_sign": {"agree": 6, "disagree": 1}, "on_each_pair's_order": {"agree": 19, "disagree": 0, "too_close_to_tell": 2}, "mean_difference": -0.257, "mean_absolute_difference_as_percent_of_the_mean_size": 18.6, "mean_absolute_difference_in_changes_between_members_as_percent_of_their_mean_size": 27.0}}}]}